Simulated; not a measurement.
{"formula": "SnGeO4", "space_group": "Cmmm", "property": "point defect", "of": {"defect": "F on O's site", "site": ["O", "4i", 0, 0.3166, 0]}, "method": {"name": "HSE06 supercell at one k-point, with the atoms held where r²SCAN left them after a search in PBEsol, and corrected for its size", "program": "VASP 6.6.1, with our DFT code for the band gap and the permittivities, and pydefect 0.10.1 for the correction", "known_error": "Twenty donors' levels were 0.13 eV from measured ones on average, but the eight deeper than 0.1 eV were 0.3 off and the worst 1.2."}, "notes": ["Charges from +1 to −1 were calculated, in a supercell of 78 atoms whose images lie 9.7 Å apart. There, at one mean-value k-point, away from Γ, VASP relaxed nine defect structures with PBEsol, and then, with r²SCAN, the best at each charge that the defect held. A relaxation stops, often at its first step in the second functional, once it is predicted to gain under 4 meV more in the first or 8 meV in the second, and that gain is counted. One that runs out of steps may have up to 50 meV left. The size correction (after Kumagai and Oba) uses a static permittivity of 11.7 to 13.8 by axis. Of two sites it is on the one that is lowest at a charge of +1, by 0.42 eV in PBEsol. Its other charges were started only there, and on another site its levels may differ.", "Only the nearest neighbours are listed, so longer bonds may be left out.", "The remaining notes are on the crystal's structure and ground state.", "The gap of an oxide of Zn, Cd, In or tetravalent Sn in r²SCAN is often half the real one."], "caution": "Some of these results are doubtful; see the notes after them.", "values": {"host_band_gap_eV": 2.97, "stable_charges": [1, 0], "transition_levels": [{"charges": "+1/0", "above_valence_band_eV": 2.95, "below_conduction_band_eV": 0.02, "kind": "shallow donor"}]}, "structure": {"cell": {"a": 6.428, "b": 6.545, "c": 3.043}, "sites": [["Sn", "2a", 0, 0, 0], ["Ge", "2c", 0.5, 0, 0.5], ["O", "4h", 0.2084, 0, 0.5], ["O", "4i", 0, 0.3166, 0]], "relaxed_in": "r²SCAN", "starting_structure": "a calculated one from the Open Quantum Materials Database"}, "ground_state": {"method": "r²SCAN", "program": "our DFT code", "energy_above_hull_meV_per_atom": 51, "magnetic_order": "none"}, "notes_on_the_results": {"notes": ["VASP then ran HSE06 on two of the defect's structures and on the perfect cell, with the atoms held. Those are the states that were stable in r²SCAN or might become so, and the hybrid hasn't tested any other charge. The valence-band top is the perfect cell's highest level, moved by r²SCAN's step from its k-point to the true top, and the gap of 3.0 eV is HSE06's by our DFT code. These values leave out spin–orbit coupling, which hardly changes the ground state's gap.", "As the Fermi level rises through the gap, the defect's charge goes from +1 to 0. (+1/0) is shallow: no deeper state of its electron was found, and a hydrogen-like model with a calculated band mass of 0.23 free-electron masses binds it by roughly 0.02 eV. No negative state was found to be stable in the gap.", "Counting from the valence-band top, the study from r²SCAN's energies, in the same gap, has (+1/0) shallow, about 0.02 eV from the conduction-band bottom by a hydrogen-like model.", "At a charge of +1, it has 2 Ge at 2.11 to 2.17 Å, 1 Sn at 2.16 Å and 1 O at 2.42 Å, where O had 2 Ge at 1.94 Å, 1 Sn at 2.07 Å and 1 O at 2.40 Å.", "In HSE06 some of the charge is in a band at a charge of 0, so that state is left out.", "At a charge of −1 the extra electrons spread widely from each of the search's usual starting structures that settled in PBEsol, whose conduction band lies too low. So four distorted starting structures were relaxed again at a k-point where that band lies 1.05 eV higher. None gave a settled structure with those electrons localised in the gap. A DX centre isn't ruled out.", "These further numbers aren't settled. A state at a charge of 0 isn't counted, since some of the charge is in a band. If it is counted, then by HSE06's own states, at +1 and 0, (+1/0) lies 0.80 eV inside the conduction band. The energy of so spread an electron depends on the cell. At its one k-point, the perfect crystal's lowest empty level lies 1.18 eV above the conduction-band bottom, and the electron gains up to 0.16 eV by exchange with itself.", "A shallow level's depth isn't the hybrid's own, since the model takes its mass and permittivity from the study in r²SCAN. HSE06 often makes so wide a gap too narrow, by a few tenths of an eV or, in the widest, by over 2 eV, so levels may lie further from one edge or both than is given, and one just inside the true gap may be missed."]}, "run_times": {"this_property": ["Our DFT code, r²SCAN single point (6 atoms, 128 k-points): 4 s on 4 vCPUs (Intel Xeon 6975P-C).", "Our DFT code, HSE06 single point (6 atoms, 128 k-points): 8 s on 16 vCPUs (Intel Xeon).", "Our DFT code, r²SCAN single point with band energies (6 atoms, 432 k-points, bands at 4 k-points): 6 s on 4 vCPUs (Intel Xeon 6975P-C).", "Our DFT code, r²SCAN DFPT Γ-point phonons, permittivity and Born charges with their ground state (6 atoms, 216 k-points, further k-points of its own for the field's response): 48 s on 4 vCPUs (Intel Xeon 6975P-C).", "pydefect, finite-size charge corrections, 11 runs: 1 to 4 s each on 4 vCPUs, summing to 25 s.", "Its runs, timed or not, include those on the perfect crystal, and the semilocal search for the defect's structures."]}}